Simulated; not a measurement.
{"material": "amorphous SiO₂/largely crystalline HfO₂ with an oxide layer of 50% Al and 50% P", "family": "dipole layers between amorphous silica and largely crystalline hafnia", "design": {"dopant": "P", "codopant": "Al", "share": 50}, "added_cations_1e14_per_cm2": {"Al": 3.63, "P": 3.63}, "method": "Learned potentials made this structure. NEP89 quenched the two films, and PET-MAD relaxed them, and then, with every mass set to 25 u, melted the middle of the stack at 5000 K, held it at 3200 K for 4.5 ps, cooled it to 1400 K in 9 ps and then to 100 K, and relaxed it. r²SCAN at 500 eV (PAW, Γ point, dipole correction) then relaxed it for up to 12 steps, towards 0.12 eV/Å. Atoms tagged 0 stayed where the potentials put them, and those tagged 2 moved as one body. The undoped stacks' and crystalline oxides' values were calculated beforehand in the DFT code, with the same PAW files. A threshold shift is the vacuum step of a blank, which is the same stack with a layer of HfO₂, less this stack's. In trials with P alone, no chain of bonds joined the silica to the hafnia in 3 of 16 cells. The shift of such a cell is that of two separate faces with the oxide between them, and not of a bonded gate stack.", "check_against_measurements": "This method missed its check: for six elements, differences between mean shifts were 0.32 V off, where 0.25 was allowed and predicting no change gives 0.44. That supports a large change's direction, and not its size. The other quantities are unchecked. Measured with Al alone, in other stacks: +40 mV for each 10¹⁴/cm² (Suarez-Segovia et al., IEEE Electron Device Letters), and +0.12 V for 0.56 nm of its oxide (Zheng et al., IEEE Transactions on Electron Devices, 2022). No measured shift was compared for P.", "limits": "There is no silicon channel, gate metal or fixed charge, and the layer was put at the interface by hand. The potentials have no explicit long-range electrostatics. PET-MAD's energies favour large dipoles more than r²SCAN's do, so it probably exaggerates differences between layers. The slab's free faces can set its gap. The melt's height is fixed by an assumed volume for each oxide, which the added thickness mostly repeats.", "note": "This is one small glass. Its step scatters from glass to glass by 0.6 to 1.2 V, depending on the layer, so only the mean of many is a prediction. A state's shares are as the DFT code divides it among the atoms, and another division would give other shares.", "zero_of_the_shifts": "The blank only adds HfO₂ to HfO₂, which should shift nothing, yet its vacuum step lies 0.26 ± 0.05 V from that of the stack with no layer, for an unknown cause. So the zero of these shifts is unsure by about that much, and those from the blank were mostly more negative than the measured ones. This layer's mean shift is negative from the blank and positive from the stack with no layer, so the calculation doesn't show which way it moves a threshold.", "threshold_shift_of_all_cells_V": {"mean": -0.025, "standard_error": 0.11, "cells": 124, "mean_from_the_stack_with_no_layer": 0.246}, "r2SCAN": {"vacuum_step_hafnia_less_silica_eV": -1.985, "slab_gap_eV": 4.04, "highest_filled_state_shares": {"O": 0.97, "Si": 0.03, "Hf": 0.0, "P": 0.0, "Al": 0.0}, "lowest_empty_state_shares": {"O": 0.39, "Si": 0.0, "Hf": 0.6, "P": 0.0, "Al": 0.0}, "threshold_shift_V": 0.62, "largest_force_left_eV_per_angstrom": 0.105, "dopants": {"Al": {"effective_coordination_number": 3.86, "oxygen_bond_angstrom": 1.768, "share_of_its_oxygens_on_Si": 0.36, "share_of_its_oxygens_on_Hf": 0.21}, "P": {"effective_coordination_number": 3.88, "oxygen_bond_angstrom": 1.54, "share_of_its_oxygens_on_Si": 0.19, "share_of_its_oxygens_on_Hf": 0.38}}, "Si_O_Si_bridges": 43, "oxygens_on_one_Si": 10, "O_O_bonds": 0}, "structure_from_the_learned_potentials": {"cell_angstrom": [10.5, 10.5, 30.0], "elements": "O O O O O Si Si O Si Si Si Si O O O O O O Si O O O Si O Si Si O Si Si O O O O O O Si O O O O Si O O O O Si Si Si O O O Si Si Si O O O O O O O Si O O O Si O O Si Si O O Hf O O O Hf Hf O O O O Hf O O Hf O O Hf O Hf O O O Hf O O O O O Hf Hf O O O O O O O Hf O O O O O O O Hf Hf Hf Hf O O O O O Hf O O Hf Hf O O Hf Hf O O Hf Hf O Hf Hf O O O O P O O O P P O O Al O Al O P O O O O Al O Al O O", "tags": "000111011101001011000011101100111010001100010100101011000010011110001111122112112121112111222211122221122222211211121122211122222212112112111221111111111111111111111111", "positions_angstrom": [[0.65, 7.372, 8.935], [7.923, 1.244, 9.164], [8.606, 9.774, 6.15], [1.868, 3.566, 13.007], [3.137, 10.059, 10.846], [8.153, 6.479, 10.179], [7.054, 9.508, 6.593], [7.083, 6.27, 11.349], [8.666, 3.701, 9.692], [5.612, 6.015, 11.933], [3.577, 5.791, 7.526], [9.854, 4.053, 16.922], [9.646, 9.429, 8.458], [1.666, 3.479, 5.598], [9.029, 7.804, 10.474], [0.365, 2.667, 7.697], [10.452, 5.459, 13.019], [4.637, 5.383, 10.831], [6.63, 6.561, 7.328], [2.725, 1.775, 7.22], [2.504, 6.864, 6.926], [7.392, 6.573, 8.773], [2.429, 2.562, 11.87], [1.375, 1.325, 11.663], [8.414, 1.673, 10.71], [6.426, 0.661, 8.901], [5.528, 0.599, 10.225], [9.443, 4.756, 14.036], [10.016, 9.482, 6.89], [9.395, 3.806, 5.826], [9.744, 2.539, 10.21], [9.13, 5.191, 10.083], [5.113, 10.097, 12.529], [0.58, 0.2, 6.707], [8.451, 0.616, 11.93], [1.262, 1.297, 7.71], [8.175, 3.65, 8.139], [7.003, 2.709, 5.899], [6.539, 3.538, 17.554], [2.644, 3.505, 10.557], [0.353, 3.848, 6.55], [1.536, 0.612, 9.138], [5.041, 6.431, 7.617], [3.877, 1.818, 12.009], [3.737, 4.37, 6.78], [5.496, 8.758, 13.331], [5.783, 1.675, 6.209], [3.136, 2.977, 6.215], [9.369, 3.18, 13.814], [4.432, 2.27, 5.482], [9.862, 5.11, 15.626], [7.929, 3.869, 6.552], [3.073, 5.066, 10.514], [1.623, 0.089, 10.638], [6.676, 9.743, 8.166], [6.801, 7.912, 6.424], [5.627, 1.62, 7.843], [6.175, 0.134, 5.767], [5.065, 7.387, 12.549], [0.434, 5.36, 7.167], [0.163, 8.031, 6.473], [10.239, 8.506, 9.661], [0.538, 9.388, 10.769], [7.913, 5.382, 13.981], [4.677, 8.807, 14.69], [0.928, 6.899, 7.38], [2.892, 5.455, 8.957], [7.207, 5.324, 6.442], [4.41, 0.422, 11.383], [1.581, 5.179, 13.088], [2.229, 5.813, 11.717], [1.976, 5.776, 14.542], [8.69, 5.704, 20.341], [1.566, 0.208, 22.506], [10.311, 8.313, 24.516], [6.861, 6.667, 20.913], [1.478, 6.047, 16.48], [3.314, 1.625, 22.989], [8.761, 4.478, 18.13], [2.352, 3.551, 20.252], [6.815, 0.255, 24.46], [1.663, 6.519, 18.803], [10.312, 6.873, 22.992], [3.439, 6.328, 17.024], [2.803, 9.47, 16.948], [0.079, 7.934, 18.906], [5.062, 7.988, 22.702], [1.878, 8.977, 19.453], [1.357, 0.246, 20.303], [8.628, 7.161, 18.81], [5.063, 9.461, 24.09], [8.574, 5.459, 22.506], [3.313, 0.255, 24.462], [8.56, 7.985, 22.704], [3.396, 2.436, 19.025], [3.264, 1.045, 20.769], [7.135, 9.7, 19.575], [6.809, 8.314, 24.518], [5.063, 2.739, 22.698], [6.814, 5.504, 24.461], [5.063, 4.21, 24.089], [1.458, 5.235, 20.406], [9.987, 9.792, 19.57], [10.316, 5.504, 24.466], [3.313, 5.506, 24.464], [3.314, 8.315, 24.516], [8.574, 0.208, 22.506], [1.565, 5.458, 22.506], [10.315, 0.253, 24.464], [6.935, 8.27, 18.253], [10.162, 4.422, 20.384], [8.563, 2.736, 22.704], [3.406, 6.438, 20.776], [0.405, 7.621, 16.94], [10.413, 10.445, 16.465], [1.562, 7.986, 22.705], [8.234, 9.188, 16.724], [3.414, 8.04, 18.454], [3.312, 6.876, 22.991], [6.811, 6.875, 22.992], [1.563, 9.46, 24.091], [5.255, 8.804, 17.32], [4.528, 4.242, 19.13], [9.55, 9.165, 14.431], [5.068, 0.212, 22.505], [10.315, 3.064, 24.513], [8.564, 9.459, 24.091], [6.811, 3.065, 24.515], [1.566, 2.736, 22.702], [1.566, 4.21, 24.091], [8.546, 0.626, 20.288], [3.315, 3.064, 24.515], [5.697, 6.469, 18.478], [5.187, 5.654, 20.378], [6.812, 1.626, 22.99], [10.355, 6.94, 20.798], [10.322, 1.437, 20.891], [8.566, 4.21, 24.09], [5.234, 0.085, 20.357], [4.61, 8.764, 19.827], [4.912, 4.915, 17.228], [10.314, 1.623, 22.989], [5.064, 5.461, 22.504], [1.78, 1.144, 18.488], [5.949, 5.363, 15.528], [8.339, 0.567, 14.948], [7.593, 3.476, 18.623], [7.166, 4.224, 19.921], [2.224, 1.519, 15.748], [9.287, 2.652, 16.454], [3.65, 2.161, 15.71], [9.19, 9.877, 15.744], [3.686, 3.104, 17.039], [7.1, 8.85, 13.418], [4.393, 9.72, 16.094], [4.955, 1.25, 18.86], [1.611, 0.332, 16.893], [0.844, 4.347, 17.427], [6.581, 4.642, 14.344], [8.21, 2.118, 18.907], [6.778, 1.325, 20.974], [4.609, 0.963, 15.952], [4.002, 3.072, 14.619], [8.414, 2.345, 14.991], [7.527, 3.1, 10.782], [8.349, 9.993, 13.291], [6.871, 3.183, 14.68], [5.699, 4.834, 13.101]]}, "structure_after_r2SCAN": {"cell_angstrom": [10.5, 10.5, 30.0], "elements": "O O O O O Si Si O Si Si Si Si O O O O O O Si O O O Si O Si Si O Si Si O O O O O O Si O O O O Si O O O O Si Si Si O O O Si Si Si O O O O O O O Si O O O Si O O Si Si O O Hf O O O Hf Hf O O O O Hf O O Hf O O Hf O Hf O O O Hf O O O O O Hf Hf O O O O O O O Hf O O O O O O O Hf Hf Hf Hf O O O O O Hf O O Hf Hf O O Hf Hf O O Hf Hf O Hf Hf O O O O P O O O P P O O Al O Al O P O O O O Al O Al O O", "tags": "000111011101001011000011101100111010001100010100101011000010011110001111122112112121112111222211122221122222211211121122211122222212112112111221111111111111111111111111", "positions_angstrom": [[0.65, 7.372, 8.935], [7.923, 1.244, 9.164], [8.606, 9.774, 6.15], [2.036, 3.531, 12.983], [3.139, 9.997, 10.793], [8.228, 6.453, 10.13], [7.054, 9.508, 6.593], [7.209, 6.175, 11.32], [8.738, 3.699, 9.665], [5.744, 5.86, 11.854], [3.577, 5.791, 7.526], [10.157, 3.953, 16.753], [9.646, 9.429, 8.458], [1.666, 3.479, 5.598], [9.045, 7.802, 10.467], [0.365, 2.667, 7.697], [10.673, 5.448, 12.921], [4.792, 5.234, 10.727], [6.63, 6.561, 7.328], [2.725, 1.775, 7.22], [2.504, 6.864, 6.926], [7.392, 6.573, 8.773], [2.528, 2.493, 11.847], [1.423, 1.298, 11.664], [8.473, 1.674, 10.676], [6.426, 0.661, 8.901], [5.544, 0.565, 10.224], [9.678, 4.683, 13.901], [10.016, 9.482, 6.89], [9.395, 3.806, 5.826], [9.806, 2.516, 10.15], [9.238, 5.194, 9.999], [5.12, 9.891, 12.439], [0.58, 0.2, 6.707], [8.545, 0.59, 11.869], [1.262, 1.297, 7.71], [8.175, 3.65, 8.139], [7.003, 2.709, 5.899], [6.828, 3.478, 17.38], [2.768, 3.415, 10.52], [0.353, 3.848, 6.55], [1.536, 0.612, 9.138], [5.041, 6.431, 7.617], [3.93, 1.69, 12.029], [3.737, 4.37, 6.78], [5.633, 8.6, 13.237], [5.783, 1.675, 6.209], [3.136, 2.977, 6.215], [9.636, 3.111, 13.658], [4.432, 2.27, 5.482], [10.11, 5.028, 15.485], [7.929, 3.869, 6.552], [3.209, 4.973, 10.456], [1.638, 0.069, 10.625], [6.676, 9.743, 8.166], [6.801, 7.912, 6.424], [5.627, 1.62, 7.843], [6.175, 0.134, 5.767], [5.182, 7.2, 12.524], [0.434, 5.36, 7.167], [0.163, 8.031, 6.473], [10.248, 8.511, 9.654], [0.538, 9.386, 10.773], [8.142, 5.277, 13.826], [4.91, 8.655, 14.649], [0.928, 6.899, 7.38], [2.892, 5.455, 8.957], [7.207, 5.324, 6.442], [4.432, 0.305, 11.358], [1.79, 5.148, 13.018], [2.44, 5.765, 11.661], [2.236, 5.75, 14.445], [8.983, 5.653, 20.153], [1.87, 0.183, 22.312], [10.614, 8.288, 24.322], [7.159, 6.63, 20.722], [1.748, 6.002, 16.37], [3.617, 1.6, 22.796], [9.06, 4.399, 17.95], [2.647, 3.512, 20.066], [7.118, 0.23, 24.267], [1.92, 6.467, 18.624], [10.615, 6.848, 22.799], [3.72, 6.267, 16.903], [3.078, 9.417, 16.835], [0.362, 7.902, 18.74], [5.365, 7.963, 22.508], [2.171, 8.914, 19.333], [1.65, 0.206, 20.116], [8.928, 7.106, 18.644], [5.366, 9.436, 23.897], [8.877, 5.434, 22.313], [3.616, 0.23, 24.268], [8.863, 7.96, 22.511], [3.69, 2.376, 18.85], [3.568, 1.021, 20.585], [7.438, 9.652, 19.412], [7.112, 8.289, 24.325], [5.366, 2.714, 22.505], [7.118, 5.479, 24.268], [5.366, 4.186, 23.896], [1.749, 5.185, 20.224], [10.295, 9.766, 19.383], [10.619, 5.479, 24.272], [3.616, 5.481, 24.27], [3.617, 8.29, 24.323], [8.877, 0.183, 22.313], [1.868, 5.433, 22.313], [10.618, 0.228, 24.27], [7.228, 8.206, 18.102], [10.46, 4.383, 20.208], [8.867, 2.712, 22.51], [3.709, 6.403, 20.559], [0.663, 7.579, 16.78], [10.698, 10.346, 16.244], [1.866, 7.961, 22.512], [8.522, 9.105, 16.587], [3.703, 7.977, 18.338], [3.615, 6.851, 22.798], [7.114, 6.85, 22.799], [1.867, 9.436, 23.898], [5.549, 8.777, 17.215], [4.838, 4.161, 18.967], [9.733, 9.058, 14.248], [5.371, 0.187, 22.312], [10.618, 3.039, 24.32], [8.867, 9.434, 23.898], [7.115, 3.04, 24.321], [1.869, 2.711, 22.508], [1.869, 4.185, 23.897], [8.843, 0.583, 20.101], [3.619, 3.039, 24.322], [5.998, 6.393, 18.297], [5.49, 5.596, 20.187], [7.116, 1.602, 22.797], [10.643, 6.901, 20.623], [10.618, 1.398, 20.705], [8.87, 4.185, 23.897], [5.549, 0.039, 20.166], [4.919, 8.706, 19.689], [5.183, 4.855, 17.062], [10.618, 1.598, 22.796], [5.368, 5.436, 22.311], [2.068, 1.086, 18.305], [6.207, 5.255, 15.369], [8.571, 0.471, 14.824], [7.886, 3.418, 18.441], [7.467, 4.164, 19.743], [2.502, 1.443, 15.569], [9.617, 2.542, 16.283], [3.926, 2.084, 15.538], [9.448, 9.781, 15.571], [3.96, 3.031, 16.869], [7.235, 8.766, 13.257], [4.664, 9.657, 15.989], [5.247, 1.178, 18.659], [1.879, 0.262, 16.714], [1.14, 4.264, 17.27], [6.83, 4.51, 14.195], [8.493, 2.054, 18.712], [7.081, 1.296, 20.783], [4.886, 0.89, 15.778], [4.276, 3.005, 14.458], [8.71, 2.245, 14.832], [7.624, 3.117, 10.791], [8.488, 9.903, 13.163], [7.151, 3.065, 14.548], [5.909, 4.653, 12.98]]}, "run_times": ["melt and quench of 2 cells with the learned potential PET-MAD, 64 runs (168 atoms): 2,604 to 7,128 s each on 4 vCPUs (AMD EPYC, Intel Xeon).", "r²SCAN relaxation, 127 runs (168 atoms): 114 to 1,436 s each on 16 vCPUs (AMD EPYC, Intel Xeon).", "HSE06 single point, 4 runs (168 atoms): 409 to 771 s each on 16 vCPUs (AMD EPYC, Intel Xeon)."]}